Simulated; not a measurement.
{"formula": "Ba2SrTcO6", "space_group": "P2_1/c", "property": "electric field gradients and quadrupole couplings", "method": {"name": "r²SCAN", "program": "dft", "known_error": "In our tests on 74 crystals, none a known magnet or with a U, 83 quadrupole couplings lay typically 10% from the measured ones, but small ones can be far off, and in four salts with nearly degenerate d orbitals Fe's Mössbauer splittings were mostly 1.6 to 3 times too large."}, "notes": ["The gradients are for atoms at rest. Vzz is the tensor's principal value of largest size. A coupling is the size of eQVzz/h, for the isotope's tabulated quadrupole moment Q (Stone, IAEA, INDC(NDS)-0833, 2021). A site's number counts its element's sites in the structure's order.", "The gradients are those of the magnetic state, whose order, uneven filling of the orbitals or slight distortion can give a site a gradient or an asymmetry that the structure's symmetry forbids. Where it makes a site's atoms differ, the largest is given. An NQR line leaves out the hyperfine field of that order, which would split it.", "The remaining notes are on the crystal's structure and ground state.", "The crystal's structure is within 0.1 Å of space group C2/m.", "Without a U, r²SCAN can turn an insulating oxide or halide with moments into a metal.", "r²SCAN can give a metal moments that are too large, or that the real one lacks, and can choose the wrong order."], "caution": "Some of these results are doubtful; see the notes after them.", "values": {"sites": {"Ba": {"Vzz_1e21_V_per_m2": -4.61, "asymmetry": 0.53, "isotope": "137Ba", "quadrupole_coupling_size_MHz": 26.3, "highest_NQR_line_MHz": 13.8}, "Sr": {"Vzz_1e21_V_per_m2": -2.7, "asymmetry": 0.4, "isotope": "87Sr", "quadrupole_coupling_size_MHz": 19.9, "highest_NQR_line_MHz": 3.28}, "Tc": {"Vzz_1e21_V_per_m2": 11.1, "asymmetry": 0.38, "isotope": "99Tc", "quadrupole_coupling_size_MHz": 34.7, "highest_NQR_line_MHz": 5.71}, "O1": {"Vzz_1e21_V_per_m2": -1.25, "asymmetry": 0.78, "Vzz_axis": "at 81° to its shortest bond (to Tc)", "isotope": "17O", "quadrupole_coupling_size_MHz": 0.772, "highest_NQR_line_MHz": 0.212}, "O2": {"Vzz_1e21_V_per_m2": 1.39, "asymmetry": 0.9, "Vzz_axis": "at 16° to its shortest bond (to Tc)", "isotope": "17O", "quadrupole_coupling_size_MHz": 0.863, "highest_NQR_line_MHz": 0.232}, "O3": {"Vzz_1e21_V_per_m2": -2.54, "asymmetry": 0.58, "Vzz_axis": "at 85° to its shortest bond (to Tc)", "isotope": "17O", "quadrupole_coupling_size_MHz": 1.58, "highest_NQR_line_MHz": 0.447}}}, "structure": {"cell": {"a": 6.126, "b": 6.007, "c": 10.377, "beta": 125.14}, "sites": [["Ba", "4e", 0.26, 0.003, 0.7538], ["Sr", "2a", 0, 0, 0], ["Tc", "2d", 0.5, 0, 0.5], ["O", "4e", 0.2145, 0.0008, 0.2821], ["O", "4e", 0.3134, 0.7201, 0.0352], ["O", "4e", 0.3247, 0.232, 0.5385]], "relaxed_in": "r²SCAN", "starting_structure": "a guess, made by putting other elements into another crystal's structure, and relaxing or resizing it with learned potentials"}, "ground_state": {"method": "r²SCAN", "program": "dft", "energy_above_hull_meV_per_atom": 0, "magnetic_order": "ferromagnetic"}, "notes_on_the_results": {"notes": ["By Löwdin's projections, O1's p orbital along the axis of Vzz holds 1.66 electrons, and the two across it 1.62 each on average; O2's p orbital along the axis of Vzz holds 1.60 electrons, and the two across it 1.65 each on average; O3's p orbital along the axis of Vzz holds 1.69 electrons, and the two across it 1.62 each on average. These counts move charge from anions to cations, so they compare only between sites with like neighbours, and to about 0.03 electron. In our tests an imbalance of under 0.2 electron followed the gradient poorly.", "At Ba, Sr and Tc, a coarser mesh of k-points may change the gradient by up to a quarter, or by 0.04 × 10²¹ V/m² where it is small.", "Where the asymmetry is near 1, Vzz's sign and axis say little."]}, "run_times": {"this_property": ["r²SCAN single point with electric field gradients, with its SCF unconverged, 2 runs (20 atoms, 640 k-points, spin-polarised): 6.7 to 22 min each on 16 vCPUs (Intel Xeon).", "r²SCAN single point with electric field gradients (20 atoms, 640 k-points, spin-polarised): 4.7 min on 32 vCPUs (AMD EPYC).", "r²SCAN single point with electric field gradients (20 atoms, 280 k-points, spin-polarised): 5.3 min on 16 vCPUs (AMD EPYC).", "r²SCAN single point (20 atoms, 288 k-points, spin-polarised): 13 min on 16 vCPUs (Intel Xeon).", "Together these used 15 vCPU-hours."]}}